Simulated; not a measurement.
{"formula": "RbCrP2Se5S2", "space_group": "C2", "property": "relaxed structure and formation energy", "method": {"name": "r²SCAN+rVV10", "program": "dft"}, "notes": ["A learned potential took the relaxation's first steps, and DFT finished it. No distortion of lower symmetry was looked for, except any that an order of spins or orbitals brings, so the crystal may be unstable against one.", "The hull is built from a list of measured and predicted phases of these elements, in the same method. Most of those were relaxed by a learned potential and then loosely by DFT, which in a few left the potential's cell as it was.", "In our tests the cohesive energies of 22 transition metals missed by 0.4 eV per atom on average, and a compound carries its elements' errors in proportion.", "A label such as Se1 counts that element's sites, in the structure's order.", "The formation energy is relative to bcc Rb, antiferromagnetic bcc Cr, black P (measured enthalpies usually start from red P or else from white P, which lies higher), trigonal Se and orthorhombic S₈.", "Our list of phases has no other structure of this formula, so none was compared.", "Its gap is called direct or indirect in the zone of the magnetic cell, which is twice as large as the crystal's primitive cell and folds its bands.", "Without a U, the gap in r²SCAN+rVV10 of a compound with moments on an open d shell can be several times too narrow.", "r²SCAN+rVV10 can choose the wrong magnetic order, or give one to a crystal that really has none."], "structure": {"cell": {"a": 9.025, "b": 9.764, "c": 6.689, "beta": 99.22}, "sites": [["Rb", "2a", 0, 0, 0], ["Cr", "2b", 0, 0.5901, 0.5], ["P", "4c", 0.2024, 0.2504, 0.5785], ["Se", "2b", 0, 0.1069, 0.5], ["Se", "4c", 0.1491, 0.6204, 0.2112], ["Se", "4c", 0.1818, 0.7667, 0.6836], ["S", "4c", 0.1488, 0.4227, 0.7172]], "relaxed_in": "r²SCAN+rVV10", "before_relaxation": {"source": "a calculated one from the Open Quantum Materials Database", "space_group": "C2", "cell": {"a": 9.119, "b": 9.924, "c": 6.947, "beta": 98.28}, "sites": [["Rb", "2a", 0, 0, 0], ["Cr", "2b", 0, 0.583, 0.5], ["P", "4c", 0.2032, 0.2467, 0.5759], ["Se", "2b", 0, 0.1051, 0.5], ["Se", "4c", 0.1507, 0.6158, 0.2214], ["Se", "4c", 0.1727, 0.7587, 0.6756], ["S", "4c", 0.1498, 0.4192, 0.706]]}}, "values": {"formation_energy_eV_per_atom": -0.584, "energy_above_hull_meV_per_atom": 1, "cohesive_energy_eV_per_atom": 3.43, "band_gap_eV": 1.8, "gap_is_direct": false, "least_direct_gap_eV": 1.82, "density_g_per_cm3": 3.76, "volume_Å3_per_atom": 26.44, "magnetic_order": "antiferromagnetic", "kind_of_order_is_decided_in_this_method": true, "net_moment_μB_per_formula_unit": 0.0, "dimensions_of_bonding": 3, "is_polar": true, "nearest_neighbours_Å": {"P–S": 2.02, "P–Se": 2.19, "Cr–S": 2.44, "Rb–S": 3.5}, "neighbours": {"Rb": "2 S at 3.50 Å and 10 Se at 3.50 to 4.19 Å", "Cr": "2 S at 2.44 Å and 4 Se (2 at 2.54 and 2 at 2.56 Å) [CrS₂Se₄ octahedron, angles 85 to 103°]", "P": "1 S at 2.02 Å and 3 Se (2 at 2.19 and 1 at 2.30 Å)", "Se1": "2 P at 2.30 Å (105° apart) and 2 Rb at 3.50 Å", "Se2": "1 P at 2.19 Å, 1 Cr at 2.54 Å (P–Se–Cr 86°) and 2 Rb at 3.85 and 4.11 Å", "Se3": "1 P at 2.19 Å, 1 Cr at 2.56 Å (P–Se–Cr 85°) and 2 Rb at 3.67 and 4.19 Å", "S": "1 P at 2.02 Å, 1 Cr at 2.44 Å (P–S–Cr 116°) and 1 Rb at 3.50 Å"}, "shortest_distances_of_other_pairs_Å": {"Rb–P": 4.32}, "lowest_mixture_of_other_formulas": [{"formula": "RbCrP2Se7", "space_group": "C2", "share_of_atoms": 0.714, "formation_energy_eV_per_atom": -0.526, "structure_is_from": "OQMD"}, {"formula": "RbCrP2S7", "space_group": "C2", "share_of_atoms": 0.286, "formation_energy_eV_per_atom": -0.731, "structure_is_from": "OQMD"}], "energy_above_that_mixture_meV_per_atom": 1}, "notes_on_the_results": {"notes": ["Through its 4 Se and 2 S, Cr shares edges with 2 P, and corners with 2 P. Through its 3 Se and 1 S, P shares an edge with 1 Cr, and corners with 1 Cr and 1 P (P–Se–P 105°). That count leaves out Rb."], "on_the_method": {"known_error": "On compounds with a large volume per atom in our tests, it missed measured formation enthalpies by 0.06 eV per atom and volumes by 1.7% on average. Its competing phases and elements may have used any of our builds. Put on one zero, their energies agreed within 0.13 meV per atom in nine of ten, but about one magnetic run in fifty ended in another state."}}, "run_times": {"relaxation_and_ground_state": ["The learned potential PET-OMat, first guess at the structure, which DFT may not use (11 atoms): 10 s on 4 vCPUs (AMD EPYC).", "r²SCAN+rVV10 single point, 6 runs (11 atoms): from 12 s (36 k-points, light settings) to 26 s (36 k-points, spin-polarised) on 4 vCPUs (Intel Xeon), summing to 1.9 min.", "r²SCAN+rVV10 single point, 8 runs (spin-polarised): from 9 s (22 atoms, 24 k-points, light settings) to 41 s (22 atoms, 72 k-points) on 16 vCPUs, summing to 2.3 min.", "r²SCAN+rVV10 relaxation (11 atoms, 36 k-points, spin-polarised, 8 steps): 27 s on 16 vCPUs (Intel Xeon).", "r²SCAN+rVV10 single point with band energies, 3 runs (22 atoms, 72 k-points, spin-polarised): from 50 s (bands at 27 k-points) to 2.0 min (bands at 52 k-points) on 16 vCPUs (Intel Xeon), summing to 3.9 min.", "Together these used 1.9 vCPU-hours."]}}